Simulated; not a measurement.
{"formula": "Lu2Ge2O7", "space_group": "C2/m", "property": "Bader charges", "method": {"name": "r²SCAN, with Bader's analysis of the density", "program": "our DFT code", "known_error": "In our tests on over 100 crystals, our DFT code's and VASP's mean charges of an element differed by 0.01 e in the median, and by about 0.3 e at most, in perchlorates, where our DFT code's match a calculation with all the electrons."}, "notes": ["A Bader charge is not an oxidation state: in a salt it's usually smaller, and in an alloy it also counts how the atoms share the space.", "Our own script averages the atoms' charges, and gives any maximum of the density on a bond between two like atoms of a non-metal or metalloid to those atoms.", "The remaining notes are on the crystal's structure and ground state.", "The gap in r²SCAN is typically 20 to 30% too narrow, by our tests."], "values": {"mean_charges_e": {"Lu": 2.27, "Ge": 2.53, "O": -1.37}, "mean_basin_volumes_Å3": {"Lu": 12.6, "Ge": 7.3, "O": 15.6}}, "structure": {"cell": {"a": 6.862, "b": 8.99, "c": 4.953, "beta": 102.37}, "sites": [["Lu", "4g", 0, 0.3071, 0], ["Ge", "4i", 0.231, 0, 0.4084], ["O", "2c", 0, 0, 0.5], ["O", "4i", 0.4023, 0, 0.7252], ["O", "8j", 0.2398, 0.1606, 0.211]], "relaxed_in": "r²SCAN", "starting_structure": "a calculated one from the Alexandria database"}, "ground_state": {"method": "r²SCAN", "program": "our DFT code", "energy_above_hull_meV_per_atom": 28, "magnetic_order": "none"}, "notes_on_the_results": {"notes": ["The remaining notes are on the crystal's structure and ground state.", "The crystal lies 28 meV per atom above another structure of this formula, one built by analogy with a form of Ho₂Ge₂O₇, in space group Fd-3m.", "Another structure of this formula, a measured one (COD 1563634) in space group P4_12_12, lies 9 meV per atom below the crystal."]}, "run_times": {"this_property": ["Our DFT code, r²SCAN single point with Bader charges (11 atoms, 288 k-points): 23 s on 4 vCPUs (AMD EPYC)."]}}